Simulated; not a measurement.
{"formula": "MoPd8", "space_group": "I4/mmm", "property": "relaxed structure and formation energy", "method": {"name": "r²SCAN", "program": "dft", "known_error": "On alloys and other crystals with few anions or none in our tests, it missed measured formation enthalpies by 0.05 eV per atom and volumes by 1.5% on average. Its competing phases and elements may have used any of our builds. Put on one zero, their energies agreed within 0.13 meV per atom in nine of ten, but about one magnetic run in fifty ended in another state."}, "notes": ["A learned potential took the relaxation's first steps, and DFT finished it. No distortion of lower symmetry was looked for, except any that an order of spins or orbitals brings, so the crystal may be unstable against one.", "The hull is built from a list of measured and predicted phases of these elements, in the same method. Most of those were relaxed by a learned potential and then loosely by DFT, which in a few left the potential's cell as it was.", "In our tests the cohesive energies of 22 transition metals missed by 0.4 eV per atom on average, and a compound carries its elements' errors in proportion.", "The states at the Fermi level are averaged over about 0.1 eV.", "A label such as Pd1 counts that element's sites, in the structure's order.", "The formation energy is relative to bcc Mo and fcc Pd (ferromagnetic in r²SCAN, unlike the real metal; the moments lower that metal by about 10 meV per Pd atom).", "Our list of phases has no other structure of this formula, so none was compared."], "structure": {"cell": {"a": 8.267, "c": 3.914}, "sites": [["Mo", "2a", 0, 0, 0], ["Pd", "8h", 0.3378, 0.3378, 0], ["Pd", "8i", 0.3281, 0, 0]], "relaxed_in": "r²SCAN", "before_relaxation": {"source": "a calculated one, made by putting other elements into a structure from the Materials Project or the Crystallography Open Database and relaxing it with the learned potential PET-OMat", "space_group": "I4/mmm", "cell": {"a": 8.353, "c": 3.92}, "sites": [["Mo", "2a", 0, 0, 0], ["Pd", "8h", 0.3381, 0.3381, 0], ["Pd", "8i", 0.3288, 0, 0]]}}, "values": {"formation_energy_eV_per_atom": -0.092, "energy_above_hull_meV_per_atom": 0, "cohesive_energy_eV_per_atom": 4.36, "band_gap_eV": 0.0, "states_at_fermi_level_per_eV_per_atom": 0.8, "unenhanced_sommerfeld_coefficient_mJ_per_K2_per_mol_of_atoms": 1.88, "density_g_per_cm3": 11.76, "volume_Å3_per_atom": 14.86, "magnetic_order": "none", "dimensions_of_bonding": 3, "is_polar": false, "nearest_neighbours_Å": {"Pd–Pd": 2.68, "Mo–Pd": 2.71}, "neighbours": {"Mo": "12 Pd (4 at 2.71 and 8 at 2.72 Å) [cuboctahedron]", "Pd1": "10 Pd at 2.68 to 2.84 Å and 2 Mo at 2.72 Å [cuboctahedron]", "Pd2": "1 Mo at 2.71 Å and 11 Pd at 2.74 to 2.84 Å [cuboctahedron]"}, "shortest_distances_of_other_pairs_Å": {"Mo–Mo": 3.91}, "lowest_mixture_of_other_formulas": [{"formula": "MoPd7", "space_group": "I4/mmm", "share_of_atoms": 0.889, "formation_energy_eV_per_atom": -0.055, "structure_is_from": "Alexandria"}, {"formula": "Pd", "share_of_atoms": 0.111}], "energy_above_that_mixture_meV_per_atom": -43}, "notes_on_the_results": {"notes": ["The relaxed crystal is itself among the listed phases, one from Alexandria.", "No lower state came from starting with parallel or opposed spins."]}, "run_times": {"relaxation_and_ground_state": ["The learned potential PET-MAD, first guess at the structure, which DFT may not use (9 atoms): 9 s on 4 vCPUs (Intel Xeon).", "r²SCAN single point, 10 runs: from 7 s (9 atoms, 360 k-points, light settings) to 77 s (18 atoms, 160 k-points, spin-polarised, light settings) on 4 vCPUs, summing to 5.4 min.", "r²SCAN relaxation (9 atoms, 320 k-points, 5 steps): 35 s on 4 vCPUs (Intel Xeon).", "r²SCAN single point with band energies (9 atoms, 320 k-points, bands at 159 k-points): 33 s on 4 vCPUs (Intel Xeon Platinum 8375C).", "Together these used 27 vCPU-minutes."]}}